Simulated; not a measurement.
{"series": "Exchange of hydroxide, oxide or water for C₂H₂O₄, to give Ta(V) with n × oxalate, at a net charge of 0", "what_changes": "the number of ligands, n", "about": "These values are gathered from the members' own records, and the series may have further members that aren't given here. A pair of members is compared in the methods that have both. The methods disagree on it if two put it in opposite orders, each by more than any stated margin, and it's otherwise too close to tell if one is within that margin. Signs are counted likewise. A percentage is null where the mean size is within the margin. Agreement between methods doesn't show that they're right.", "quantities": [{"quantity": "log₁₀ K of exchange, with 12 outer waters", "methods_and_checks": ["Single points in def2-TZVPD and SMD water, with any CCSD(T) in a local approximation (DLPNO) and near its basis limit, on B3LYP-D4's structures and vibrations of the lowest forms that a learned potential proposed, at 25 °C. Any CCSD(T) has ωB97M-V's outer waters. All methods share their arrangements, which scatter by about 6 kJ/mol a solute, so small differences between members may be chance. We found too few measured constants of this sort to check it. As a rough guide, this is the check of our binding constants. Against 553 binding constants that were measured, or follow from measured constants, ωB97M-V's values with 12 outer waters were 2.5 powers of ten off on average (50% of their mean size), with a mean error of +1.8.", "The local approximation can err more for a metal's oxo ions than for other species. On seven such reactions it was within 0.04 eV of canonical CCSD(T) for four, and off by 1.0, 2.2 and 2.3 powers of ten for the rest, the last being for HMnO₄'s pKa with no outer waters, which it puts at −2.0 against the canonical −4.3 (about 50% off)."], "members": [{"member": "n = 1", "note": "[TaO(OH)₃(H₂O)₂] + C₂H₂O₄ ⇌ [Ta(C₂O₄)(OH)₃(H₂O)] + 2 H₂O.", "ωB97M-V": 6.2, "PBE0-D3(BJ)": 7.8, "r²SCAN-D4": 6.0}, {"member": "n = 2", "note": "[Ta(C₂O₄)(OH)₃(H₂O)] + C₂H₂O₄ ⇌ [TaO(C₂HO₄)(C₂O₄)(H₂O)₂] + H₂O.", "ωB97M-V": 4.3, "PBE0-D3(BJ)": 2.7, "r²SCAN-D4": 2.9}]}, {"quantity": "log₁₀ K of exchange, with no outer waters", "methods_and_checks": ["Single points in def2-TZVPD and SMD water, with any CCSD(T) in a local approximation (DLPNO) and near its basis limit, on B3LYP-D4's structures and vibrations of the lowest forms that a learned potential proposed, at 25 °C. Each species' form was chosen by ωB97M-V, allowing for outer waters, and so needn't be its lowest without them, or in another method. We found too few measured constants of this sort to check it. As a rough guide, this is the check of our binding constants. Against 553 binding constants that were measured, or follow from measured constants, ωB97M-V's values with no outer waters were 9.3 powers of ten off on average (185% of their mean size), with a mean error of +9.3.", "The local approximation can err more for a metal's oxo ions than for other species. On seven such reactions it was within 0.04 eV of canonical CCSD(T) for four, and off by 1.0, 2.2 and 2.3 powers of ten for the rest, the last being for HMnO₄'s pKa with no outer waters, which it puts at −2.0 against the canonical −4.3 (about 50% off)."], "members": [{"member": "n = 1", "note": "[TaO(OH)₃(H₂O)₂] + C₂H₂O₄ ⇌ [Ta(C₂O₄)(OH)₃(H₂O)] + 2 H₂O.", "ωB97M-V": 13.5, "PBE0-D3(BJ)": 13.6, "r²SCAN-D4": 13.2, "LC-ωPBE-D3(BJ)": 14.5}, {"member": "n = 2", "note": "[Ta(C₂O₄)(OH)₃(H₂O)] + C₂H₂O₄ ⇌ [TaO(C₂HO₄)(C₂O₄)(H₂O)₂] + H₂O.", "PBE0-D3(BJ)": -3.8, "r²SCAN-D4": -3.6, "LC-ωPBE-D3(BJ)": -3.6}]}, {"quantity": "the product's shortest bond from the centre to that ligand, in Å", "methods_and_checks": ["B3LYP-D4 in C-PCM water, with no outer waters. Each species' form was chosen by ωB97M-V, allowing for outer waters, and so needn't be its lowest without them, or in another method."], "members": [{"member": "n = 1", "note": "In [Ta(C₂O₄)(OH)₃(H₂O)].", "B3LYP-D4": 2.08}, {"member": "n = 2", "note": "In [TaO(C₂HO₄)(C₂O₄)(H₂O)₂].", "B3LYP-D4": 2.077}]}]}